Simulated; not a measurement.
{"formula": "C28H20CoN8O12", "space_group": "C2", "property": "magnetic ordering temperature, exchange couplings and magnons", "method": {"name": "r²SCAN+rVV10 fit to collinear orders' energies, with a classical Monte Carlo", "program": "The DFT code and UppASD 6.0.2", "known_error": "On insulators in our tests, it came within a quarter of the measured ordering temperature for 8 of 17, and was mostly too high."}, "notes": ["These values belong to the calculated collinear order, which may well not be the real one, and another order would have others.", "The couplings are from the energies of collinear orders, with the relaxed crystal held. 10 runs were made, in cells of up to 138 atoms. The k-meshes have 18 to 25 points.", "The model leaves out anisotropy, which can hold a collinear order against a small gain.", "The Curie–Weiss temperature is much rougher than an ordering temperature, and can have the wrong sign where couplings compete.", "A coupling's neighbours are the number of such pairs that an atom of its first site has, on average.", "With the same couplings, quantum spins S would have mean-field and Curie–Weiss temperatures (S + 1)/S times as large as these classical ones.", "The remaining notes are on the crystal's structure and ground state.", "Without a U, the gap in r²SCAN+rVV10 of a compound with moments on an open d shell can be several times too narrow.", "r²SCAN+rVV10 can choose the wrong magnetic order, or give one to a crystal that really has none."], "caution": "Some of these results are doubtful; see the notes after them.", "values": {"curie_temperature_K": null, "mean_field_temperature_K": null, "curie_weiss_temperature_K": -0.23, "model_keeps_the_order": false, "magnon_bandwidth_meV": null, "mean_spins_with_what_they_induce_μB": {"Co": 3.0}, "chief_couplings": [{"pair": "Co–Co", "distance_Å": 6.3, "neighbours": 2, "J_meV": -0.03}, {"pair": "Co–Co", "distance_Å": 10.77, "neighbours": 2, "J_meV": 0.0}, {"pair": "Co–Co", "distance_Å": 11.18, "neighbours": 4, "J_meV": 0.0}]}, "structure": {"cell": {"a": 21.456, "b": 6.297, "c": 10.77, "beta": 104.29}, "sites": [["Co", "2a", 0, -0.0039, 0], ["C", "4c", 0.0176, 0.4742, 0.4536], ["C", "4c", 0.0172, 0.8545, 0.4534], ["C", "4c", 0.0353, 0.6638, 0.4061], ["C", "4c", 0.0377, 0.3728, 0.1568], ["C", "4c", 0.0724, 0.6744, 0.3041], ["C", "4c", 0.0821, 0.812, 0.9138], ["C", "4c", 0.1228, 0.1754, 0.1966], ["C", "4c", 0.1363, 0.3463, 0.2769], ["C", "4c", 0.1257, 0.6956, 0.8493], ["C", "4c", 0.1385, 0.7858, 0.7404], ["C", "4c", 0.1521, 0.4997, 0.8933], ["C", "4c", 0.1775, 0.6786, 0.6767], ["C", "4c", 0.191, 0.3984, 0.8259], ["C", "4c", 0.2046, 0.4823, 0.7164], ["O", "4c", 0.055, 0.9787, 0.8616], ["O", "4c", 0.0705, 0.7393, 0.0149], ["O", "4c", 0.1676, 0.9557, 0.5331], ["O", "4c", 0.2047, 0.1151, 0.9659], ["O", "4c", 0.2204, 0.6771, 0.5], ["O", "4c", 0.241, 0.6156, 0.1791], ["N", "4c", 0.0609, 0.1939, 0.122], ["N", "4c", 0.0818, 0.4704, 0.2493], ["N", "4c", 0.1896, 0.7784, 0.5621], ["N", "4c", 0.2204, 0.1948, 0.8745], ["H", "4c", 0.0094, 0.4375, 0.8847], ["H", "4c", 0.0312, 0.3249, 0.4178], ["H", "4c", 0.0304, 1.0027, 0.4157], ["H", "4c", 0.0469, 0.7768, 0.2263], ["H", "4c", 0.1196, 0.7466, 0.3404], ["H", "4c", 0.1175, 0.9372, 0.706], ["H", "4c", 0.1527, 0.0419, 0.1866], ["H", "4c", 0.1433, 0.4286, 0.9789], ["H", "4c", 0.1783, 0.3925, 0.3492], ["H", "4c", 0.2344, 0.399, 0.6646]], "relaxed_in": "r²SCAN+rVV10", "starting_structure": "a measured one from the Crystallography Open Database"}, "ground_state": {"method": "r²SCAN+rVV10", "program": "dft", "energy_above_hull_meV_per_atom": 407, "magnetic_order": "ferromagnetic", "kind_of_order_is_decided_in_this_method": false}, "notes_on_the_results": {"notes": ["They are fitted to E = −Σ J e·e over pairs of unit vectors, so a positive J favours parallel spins. There are 3 couplings, out to 11.2 Å, which take in those of longer bonds. The fit misses the energies by 0.00 meV per spin, where those energies span 0.06 meV per spin. One of the orders lies 0.06 meV per spin below the calculated order.", "All of one atom's couplings add up to: Co −0.06 meV.", "Cooled in UppASD, the model ends in a spiral or canted state, 0.06 meV per spin below this order. In that state the Co–Co pairs at 6.30 Å that are parallel in this order have a mean cosine of −1.00, and the Co–Co pairs at 11.18 Å that are parallel in this order have a mean cosine of 0.00.", "In a classical Monte Carlo (UppASD) the cooled state orders at 0.03 K, against 0.24 K in mean field. Since that state isn't the collinear order that was calculated, neither of its temperatures is given as a value. In one direction its order has next to no stiffness, since its layers or chains are hardly coupled or since couplings cancel, and a lone layer or chain of such spins never quite orders. So the Monte Carlo's figure is only an estimate: the temperature at which the order spreads across the finite sample that was simulated, or across one of its layers. Whether and where the real crystal orders would depend on its anisotropy and on quantum fluctuations, which are left out.", "The remaining notes are on the crystal's structure and ground state.", "Its volume ends 8% smaller than in the measured structure from which it began. The calculation leaves out thermal and zero-point expansion.", "The magnetic order is undecided, since the lowest states are too close to rank with confidence."]}, "run_times": {"this_property": ["r²SCAN+rVV10 single point, 10 runs (138 atoms, spin-polarised): from 66 s (24 k-points) to 2.0 min (25 k-points) on 16 vCPUs (AMD EPYC), summing to 14 min.", "UppASD, classical Heisenberg Monte Carlo temperature scan with the model's ground state (1 spin and 4 couplings per cell, supercells of some thousands of spins): 29 s on 16 vCPUs (AMD EPYC).", "Together these used 4.0 vCPU-hours."]}}